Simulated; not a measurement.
{"formula": "Pd5Pt2", "space_group": "C2/m", "property": "magnetic moments under pressure", "method": {"name": "r²SCAN, from cells of slightly less and more volume with the shape and atoms relaxed, at 0 K", "program": "dft", "known_error": "In our tests of r²SCAN on three strongly magnetic metals, the net moment's fall with pressure was within 12% of the measured one in two of them, but three times too small in YFe₂, and in 29 crystals whose d ln m/d ln V was 1 or more, another meta-GGA found no magnetic order in half, and typically differed by a factor of two in the rest."}, "notes": ["The values leave out spin–orbit coupling.", "The remaining notes are on the crystal's structure and ground state.", "The magnetic orders were compared without spin–orbit coupling, which is strong on Pt, and can change which is lowest."], "caution": "The crystal's structure or ground state is in some doubt; see the notes after the results.", "values": {"log_moment_slope_with_log_volume": 3.77, "hydrostatic_bulk_modulus_GPa": 202}, "structure": {"cell": {"a": 8.772, "b": 3.915, "c": 6.194, "beta": 98.08}, "sites": [["Pd", "2a", 0, 0, 0], ["Pd", "4i", 0.144, 0, 0.4278], ["Pd", "4i", 0.4295, 0, 0.2861], ["Pt", "4i", 0.2847, 0, 0.858]], "relaxed_in": "r²SCAN", "starting_structure": "a calculated one from the Alexandria database"}, "ground_state": {"method": "r²SCAN", "program": "dft", "energy_above_hull_meV_per_atom": 8, "magnetic_order": "ferromagnetic"}, "notes_on_the_results": {"notes": ["With 2% less and more volume (steps of 0.02 in ln V), and the shape and atoms relaxed, in the same magnetic order, the pressure changes by +4.24 and −3.83 GPa, which is a bulk modulus of 202 GPa. Each 1% of volume changes a by 0.29%, b by 0.37% and c by 0.35%, and the angles too.", "The integral of the spin density's size, which is 0.45 μB per atom, changes by −9.09% when squeezed and by +5.98% when stretched, so d ln m/d ln V is 3.77. The net moment changes by −0.255 and +0.165 μB per formula unit.", "The remaining notes are on the crystal's structure and ground state.", "DFT often gives a metal weak moments that the real one lacks, so this one's may not be real.", "Spin–orbit coupling takes the ground state's largest spin moment from 0.48 to 0.19 μB."]}, "run_times": {"this_property": ["r²SCAN relaxation in a fixed cell, 9 runs (7 atoms, 864 k-points, spin-polarised): from 23 s (2 steps) to 38 s (3 steps) on 16 vCPUs (AMD EPYC), summing to 4.5 min."]}}